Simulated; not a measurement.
{"capacitor": "A film of tetragonal (P4mm) PbZr₀.₅Ti₀.₅O₃ (001), 17 cation planes thick, ending in PbO, at the polar bulk's lattice, between Al(001) electrodes", "model": "It's a periodic stack at 0 K, which starts as one domain with abrupt, coherent interfaces, though the search may move their outermost anions. One slab of the electrode joins the film's top to the next image's bottom, which shorts the capacitor. The cell's area is 31.8 Å², each plane has 2 of the film's cations, and the electrodes are strained onto it. The alloy is one ordered arrangement, with the same composition in every layer, so its gap can differ from a random alloy's. All but three planes at each face of the film move sideways as one, so in its middle the octahedra can't tilt, nor the film polarise in its plane. Each electrode is centred on the fourfold axis of a simple perovskite's cell, and the stack is held to whatever symmetry it has.", "method": "Plane-wave PAW DFT in VASP 6.6.1 at 520 eV, with 3 irreducible k-points, Gaussian smearing of 0.15 eV and no spin. For each face the learned potential PET-MAD proposed structures, from the registries that keep a simple perovskite's fourfold axis, at one orientation of the electrode. The whole stack's atoms and its third cell vector were then relaxed in r²SCAN+rVV10, with PET-MAD proposing the steps. Every other method is a single point on that structure. A barrier is the distance from the Fermi level to the film's band edge, extrapolated to its outermost cations along the straight line of the electrostatic potential at its middle's atoms, whose slope is the field. In a polar (001) fluorite that line is fitted with a tail from each face, which falls to 31% a plane, so its field is the one that the middle would have without the faces' distortions. r²SCAN+rVV10's edges are those of a crystal that repeats the film's middle, on a Γ-centred mesh and without spin–orbit coupling. Each other method's edges are those, moved by its difference from r²SCAN+rVV10 in the bulk. r²SCAN+rVV10, PBEsol, LDA and RPBE, whose gaps are too small, are each self-consistent in the whole stack, as is TASK, whose gap is wider. The values with HSE06's edges keep r²SCAN+rVV10's potential and Fermi level in the stack. HSE06's shift of the bulk's edges is calculated with the PAW file Pb_d, and everything else with Pb_d_GW. The polarisation is the Berry phase of the crystal that repeats the middle, and the displacement field adds the electrons' response to the film's field, by PBEsol's optical permittivity. A layer's offset is null where it lacks a fifth or more of the bulk's anions. A contact is a pair within 1.2 times the sum of its covalent radii, and isn't a bond where anions lie between two metals.", "known_errors": "These ideal interfaces miss our marks against measured ones, which are rough, oxidised and full of defects. Our 52 barriers with HSE06's edges are a mean of 0.6 eV (28%) off, counting three that we couldn't calculate as wholly wrong, and their changes between electrodes 0.47 eV (94%), with 71% of signs right. In GaN the Fermi level always came out too near the valence band, by up to 1.2 eV. In our own tests, HSE06 in the whole stack differed from its edges alone by a mean of 0.15 eV, and by up to 0.7 (25%). An electrode twice as thick moved two stacks' barriers by up to 0.07 eV (3%), and Quantum ESPRESSO matched VASP's PBEsol barriers to a mean of 0.01 eV (under 1%). The barriers' changes on switching also miss our mark. Eight are a mean of 0.7 eV (130%) from measured ones, which is worse than guessing no change. SrRuO₃'s screening length on BaTiO₃ is 2.1 and 3.4 times two measured ones. An electrode twice as thick moved two stacks' changes by 0.05 eV (14 and 10%). Faces of nearly the same energy can have very different barriers, and the search can miss a lower one. Between HfO₂, Hf₀.₅Zr₀.₅O₂ and ZrO₂ on one electrode, beyond the usual shift between those films, 30% of the barriers differed by over 0.25 eV (14% of their mean), and the worst by 2.5 eV, which can reverse the change on switching. So such a difference may come from the face that was found, and not from the film or electrode.", "numerical_checks": "The relaxation took 6 DFT points, and left a largest force of 0.016 eV/Å. A single point with spin ended with no moment over 0.05 µB. A finer k-mesh moves PBEsol's barriers by up to 0.037 eV (1.6% of its gap), and the voltage across the film from -0.628 to -0.626 V (by 0%).", "doubts": ["Some of these results are doubtful; see the notes after them."], "the_film's_bulk": {"lattice": "stress-free", "atoms_in_its_cell": 10, "that_cell's_r²SCAN+rVV10_edges_A": [5.64, 5.64, 4.257], "angles_deg": [90.0, 90.0, 90.0], "gaps_eV": {"r²SCAN+rVV10": 2.8, "PBEsol": 2.39, "LDA": 2.34, "RPBE": 2.49, "TASK": 3.41, "HSE06": 3.51}, "the_polar_phase's_r²SCAN+rVV10_polarisation_across_the_film_uC_per_cm2": 84.5, "its_PBEsol_optical_permittivity": 6.25}, "the_electrodes": {"crystal": "fcc Al", "face": "Al(001)", "r²SCAN+rVV10_bulk_a_b_c_A": [3.984, 3.984, 3.984], "principal_strains_to_fit_the_film_percent": [0.1, 0.1], "atomic_planes": 5, "atoms_in_its_first_plane": {"Al": 4}}, "on_switching": {"about": "The downward state is the upward one inverted. Each electrode keeps one registry in both polarities, but its bonding can change. Symmetry holds its faces, which may be at a saddle point. The effective screening length is ε₀ times the barrier's change over the displacement field's, and is negative where that bonding outweighs the imperfect screening.", "either_electrode": {"electron_barrier_with_the_polarisation_pointing_away_less_towards_it_eV": {"r²SCAN+rVV10": 0.71, "PBEsol": 0.63, "LDA": 0.6, "RPBE": 0.71, "TASK": 0.87, "the_methods_agree_in_sign": "yes", "PBEsol_on_a_finer_k-mesh": 0.63}, "r²SCAN+rVV10_effective_screening_length_A": 0.04}}, "polarised_upwards": {"outcome": "It stays polar, with 94% of the bulk's polarisation across its middle.", "between_the_outermost_cation_planes_A": 33.79, "barriers_at_the_bottom_and_top_eV": {"HSE06's edges on r²SCAN+rVV10's line-up": {"for_electrons": [1.46, 0.75], "for_holes": [2.06, 2.77]}, "r²SCAN+rVV10": {"for_electrons": [1.16, 0.45], "for_holes": [1.65, 2.36]}, "PBEsol": {"for_electrons": [0.94, 0.31], "for_holes": [1.46, 2.09]}, "LDA": {"for_electrons": [0.86, 0.26], "for_holes": [1.49, 2.09]}, "RPBE": {"for_electrons": [1.02, 0.32], "for_holes": [1.48, 2.18]}, "TASK": {"for_electrons": [1.41, 0.54], "for_holes": [2.01, 2.88]}, "PBEsol_on_a_finer_k-mesh": {"for_electrons": [0.98, 0.35], "for_holes": [1.42, 2.05]}}, "upward_field_in_the_film_MV_per_cm": {"r²SCAN+rVV10": -2.1, "PBEsol": -1.9, "LDA": -1.8, "RPBE": -2.1, "TASK": -2.6}, "r²SCAN+rVV10_in_the_middle": {"upward_polarisation_of_its_structure_at_no_field_uC_per_cm2": 79.8, "upward_displacement_field_uC_per_cm2": 78.6, "strain_across_the_film_percent": -0.4}, "r²SCAN+rVV10_cation_planes_from_the_bottom": {"height_A": [0.0, 1.88, 4.2, 6.12, 8.44, 10.35, 12.68, 14.6, 16.92, 18.83, 21.16, 23.07, 25.4, 27.31, 29.62, 31.52, 33.79], "cations'_offset_above_their_layer's_anions_A": [0.57, 0.32, 0.45, 0.34, 0.45, 0.34, 0.45, 0.34, 0.45, 0.34, 0.45, 0.34, 0.45, 0.34, 0.43, 0.35, 0.33], "that_offset_in_the_bulk_A": [0.48, 0.36, 0.48, 0.36, 0.48, 0.36, 0.48, 0.36, 0.48, 0.36, 0.48, 0.36, 0.48, 0.36, 0.48, 0.36, 0.48], "states_at_the_Fermi_level_per_eV_and_cation": [0.016, 0.0034, 0.00062, 0.00021, 1.3e-05, 6.9e-06, 1.1e-06, 4.2e-07, 3.1e-06, 3.4e-06, 2.8e-05, 4.3e-05, 0.00038, 0.0014, 0.0076, 0.021, 0.18], "cations'_mean_Bader_charge_e": [1.28, 2.45, 1.4, 2.46, 1.4, 2.46, 1.4, 2.46, 1.4, 2.46, 1.4, 2.46, 1.4, 2.46, 1.4, 2.46, 0.59]}, "r²SCAN+rVV10_interfaces": {"bottom": {"outermost_cations_to_the_electrode's_first_plane_A": 2.73, "that_plane's_buckling_A": 0.9, "outermost_non-metals'_heights_beyond_those_cations_A": {"O": [0.52, 0.61]}, "contacts_from_the_film_to_the_electrode": [{"pair": "O–Al", "per_nm2": 6.3, "shortest_and_mean_A": [1.72, 1.73]}, {"pair": "Pb–Al", "per_nm2": 6.3, "shortest_and_mean_A": [3.17, 3.17]}], "Bader_charge_of_the_electrode's_nearer_half_e_per_nm2": 4.69, "outermost_non-metals'_mean_Bader_charges_e": {"O": -1.51}, "search": "Of 8 structures relaxed on PET-MAD, no other was distinct and low enough to try in DFT."}, "top": {"outermost_cations_to_the_electrode's_first_plane_A": 2.47, "that_plane's_buckling_A": 1.09, "outermost_non-metals'_heights_beyond_those_cations_A": {"O": [-0.51, -0.15]}, "contacts_from_the_film_to_the_electrode": [{"pair": "O–Al", "per_nm2": 3.1, "shortest_and_mean_A": [1.85, 1.85]}, {"pair": "Pb–Al", "per_nm2": 6.3, "shortest_and_mean_A": [2.79, 2.79]}], "Bader_charge_of_the_electrode's_nearer_half_e_per_nm2": 2.22, "outermost_non-metals'_mean_Bader_charges_e": {"O": -1.33}, "search": "Of 8 structures relaxed on PET-MAD, no other was distinct and low enough to try in DFT."}}, "r²SCAN+rVV10_structure": {"formula": "O50Pb18Ti8Zr8Al20", "cell_A": [[5.64, 0.0, 0.0], [0.0, 5.64, 0.0], [0.0, 0.0, 47.613]], "only_these_atoms_are_printed": "those from 0.7 Å inside the outermost cations' planes to 3.7 Å outside", "atoms_x_y_z_A": "Al 2.82 2.82 -3.17; Al 0.00 0.00 -3.17; Al 0.00 2.82 -2.33; Al 2.82 0.00 -2.27; O 0.00 2.82 -0.61; O 2.82 0.00 -0.52; Pb 0.00 0.00 0.00; Pb 2.82 2.82 0.00; O 0.00 2.82 33.28; O 2.82 0.00 33.64; Pb 0.00 0.00 33.79; Pb 2.82 2.82 33.79; Al 2.82 0.00 35.49; Al 0.00 2.82 36.40; Al 2.82 2.82 36.59; Al 0.00 0.00 36.59"}}, "notes_on_the_results": {"doubts": ["In this stack, the bottom electrode's plane 1, counted from the film, rearranged, with atoms 0.4 Å (rms) from its crystal's sites.", "In this stack, the top electrode's plane 1, counted from the film, rearranged, with atoms 0.5 Å (rms) from its crystal's sites.", "In this stack, in LDA a band edge at a face is within 0.3 eV of the Fermi level or past it, which may pin that method there."]}, "run_times": ["r²SCAN+rVV10 relaxation of the film's bulk crystal in VASP (10 atoms): 1,257 s on 32 vCPUs (AMD EPYC).", "r²SCAN+rVV10, PBEsol, LDA, RPBE, TASK band edges of the film's bulk crystal in VASP (10 atoms): 85 s on 32 vCPUs (Intel Xeon).", "r²SCAN+rVV10, HSE06 band edges of the film's bulk crystal in VASP (10 atoms): 693 s on 32 vCPUs (Intel Xeon).", "r²SCAN+rVV10 Berry phases and PBEsol optical permittivity of the film's bulk crystal in VASP (10 atoms): 936 s on 32 vCPUs (AMD EPYC).", "r²SCAN+rVV10 relaxation of an electrode's bulk crystal in VASP (4 atoms): 194 s on 16 vCPUs (AMD EPYC).", "search for an interface's structure with the learned potential PET-MAD, 2 runs (54 atoms): 27 to 33 s each on 8 vCPUs (AMD EPYC).", "first relaxation of a capacitor with the learned potential PET-MAD (104 atoms): 11 s on 8 vCPUs (AMD EPYC).", "r²SCAN+rVV10 relaxation of a capacitor in VASP, with steps from PET-MAD (104 atoms): 3,649 s on 32 vCPUs (AMD EPYC).", "r²SCAN+rVV10 single point of a capacitor in VASP, with Bader charges by critic2 (104 atoms): 829 s on 32 vCPUs (Intel Xeon).", "PBEsol, LDA, RPBE single points of a capacitor in VASP (104 atoms): 987 s on 32 vCPUs (AMD EPYC).", "PBEsol single point of a capacitor in VASP (104 atoms): 608 s on 32 vCPUs (AMD EPYC).", "r²SCAN+rVV10 single point of a capacitor with spin in VASP (104 atoms): 1,856 s on 32 vCPUs (AMD EPYC).", "TASK single point of a capacitor in VASP (104 atoms): 896 s on 32 vCPUs (AMD EPYC).", "r²SCAN+rVV10 band edges and Berry phase of a crystal that repeats the film's middle in VASP (10 atoms): 73 s on 32 vCPUs (Intel Xeon)."]}